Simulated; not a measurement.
{"formula": "CaN2", "space_group": "C2/c", "property": "relaxed structure and formation energy", "method": {"name": "r²SCAN", "program": "dft", "known_error": "On compounds other than oxides and halides in our tests, it missed measured formation enthalpies by 0.06 eV per atom and volumes by 1.6% on average. Its competing phases and elements may have used any of our builds. Put on one zero, their energies agreed within 0.13 meV per atom in nine of ten, but about one magnetic run in fifty ended in another state."}, "notes": ["A learned potential took the relaxation's first steps, and DFT finished it. No distortion of lower symmetry was looked for, except any that an order of spins or orbitals brings, so the crystal may be unstable against one.", "The hull is built from a list of measured and predicted phases of these elements, in the same method. Most of those were relaxed by a learned potential and then loosely by DFT, which in a few left the potential's cell as it was.", "The states at the Fermi level are averaged over about 0.1 eV.", "The formation energy is relative to fcc Ca and N₂ molecules."], "caution": "Some of these results are doubtful; see the notes after them.", "values": {"formation_energy_eV_per_atom": -0.645, "energy_above_hull_meV_per_atom": 0, "cohesive_energy_eV_per_atom": 4.53, "band_gap_eV": 0.0, "states_at_fermi_level_per_eV_per_atom": 0.17, "unenhanced_sommerfeld_coefficient_mJ_per_K2_per_mol_of_atoms": 0.39, "density_g_per_cm3": 2.92, "volume_Å3_per_atom": 12.93, "magnetic_order": "antiferromagnetic", "kind_of_order_is_decided_in_this_method": true, "net_moment_μB_per_formula_unit": 0.0, "dimensions_of_bonding": 3, "is_polar": false, "nearest_neighbours_Å": {"N–N": 1.25, "Ca–N": 2.31}, "neighbours": {"Ca": "10 N at 2.31 to 2.72 Å", "N": "1 N at 1.25 Å and 5 Ca at 2.31 to 2.72 Å"}, "shortest_distances_of_other_pairs_Å": {"Ca–Ca": 3.61}, "lowest_mixture_of_other_formulas": [{"formula": "CaN", "space_group": "C2/m", "share_of_atoms": 0.667, "formation_energy_eV_per_atom": -0.856, "structure_is_by_analogy": true}, {"formula": "N2", "space_group": "Pa-3", "share_of_atoms": 0.333, "formation_energy_eV_per_atom": -0.016, "structure_is_from": "the Materials Project"}], "energy_above_that_mixture_meV_per_atom": -68}, "structure": {"cell": {"a": 6.222, "b": 3.945, "c": 6.546, "beta": 105.05}, "sites": [["Ca", "4e", 0, 0.192, 0.25], ["N", "8f", 0.2027, 0.3707, 0.9448]], "relaxed_in": "r²SCAN", "before_relaxation": {"source": "a calculated one from the Open Quantum Materials Database", "space_group": "C2/c", "cell": {"a": 6.218, "b": 3.891, "c": 6.47, "beta": 103.29}, "sites": [["Ca", "4e", 0, 0.1989, 0.25], ["N", "8f", 0.1976, 0.3666, 0.944]]}}, "notes_on_the_results": {"notes": ["Through its 10 N, Ca shares faces with 6 Ca, and edges with 10 Ca.", "Another structure of this formula, one from the Materials Project in space group I4/mmm, lies 3 meV per atom below the crystal, which counts as a tie, and has nearly the same volume.", "The relaxed crystal is itself among the listed phases, one built by analogy with a form of BaN₂.", "Only some starts reach its moments, and DFT often gives such a metal moments that the real one lacks, so this one's may not be real.", "In its magnetic order, a distortion shifts atoms by up to 0.02 Å, which is averaged out in the structure that is given.", "Its electrons could fill whole bands, but these overlap the next by at least 1.37 eV."]}, "run_times": {"relaxation_and_ground_state": ["The learned potential PET-MAD, first guess at the structure, which DFT may not use (6 atoms): 14 s on 4 vCPUs (AMD EPYC).", "r²SCAN single point, 7 runs (6 atoms): from 7 s (480 k-points, light settings) to 15 s (1,200 k-points) on 4 vCPUs (AMD EPYC), summing to 71 s.", "r²SCAN single point, 7 runs: from 6 s (12 atoms, 240 k-points, spin-polarised, light settings) to 25 s (12 atoms, 616 k-points, spin-polarised) on 16 vCPUs (AMD EPYC), summing to 77 s.", "r²SCAN relaxation, 4 runs: from 13 s (6 atoms, 500 k-points, spin-polarised, 6 steps) to 40 s (12 atoms, 616 k-points, spin-polarised, 6 steps) on 16 vCPUs (AMD EPYC), summing to 90 s.", "r²SCAN single point with band energies (12 atoms, 616 k-points, bands at 754 k-points, spin-polarised): 42 s on 16 vCPUs (AMD EPYC).", "Together these used 61 vCPU-minutes."]}}